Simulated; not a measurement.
{"formula": "La2FeSn2", "space_group": "C2/m", "property": "Mössbauer parameters", "of": {"nucleus": "119Sn"}, "method": {"name": "r²SCAN", "program": "dft", "known_error": "In our tests its isomer shifts missed 27 measured ones by 0.12 mm/s on average, and its splittings were typically a quarter off, and too large for tin(II)."}, "notes": ["The parameters are for atoms at rest. Velocities are for the γ ray of 23.87 keV. The splitting has the sign of eQVzz, for the excited level's tabulated quadrupole moment Q of −132 mb (Stone, IAEA, INDC(NDS)-0833, 2021). A site's number counts its element's sites in the structure's order.", "The hyperfine field rests on the calculated magnetic order, leaves out its orbital and dipolar parts, and isn't given as a value. At Sb in Pd₂MnSb it was 15% too large (Phys. Rev. C 13, OSTI 7362589).", "The isomer shift is against CaSnO₃ or SnO₂, from the density at the nucleus by a straight line that is fitted to the measured shifts of 27 sites. How well it ranks similar crystals hasn't been tested.", "Spin–orbit coupling is left out, which can move the gradients at and beside Sn. In our tests it moved some heavy elements' by next to nothing, and Bi's in Bi₂Se₃ by over half.", "The gradients are those of the magnetic state, whose order, uneven filling of the orbitals or slight distortion can give a site a gradient or an asymmetry that the structure's symmetry forbids.", "The remaining notes are on the crystal's structure and ground state.", "r²SCAN puts the magnetic metals Cr, Fe and Co too low in energy beside many of their compounds, so one that has been made can seem unstable, most of all where that element is among its competing phases.", "r²SCAN can give a metal moments that are too large, or that the real one lacks, and can choose the wrong order."], "caution": "The crystal's structure or ground state is in some doubt; see the notes after the results.", "structure": {"cell": {"a": 11.818, "b": 4.696, "c": 11.425, "beta": 118.77}, "sites": [["La", "4i", 0.0022, 0, 0.1684], ["La", "4i", 0.1865, 0, 0.6024], ["Fe", "4i", 0.2796, 0, 0.1333], ["Sn", "4i", 0.3424, 0, 0.9311], ["Sn", "4i", 0.4915, 0, 0.6293]], "relaxed_in": "r²SCAN", "starting_structure": "a guess, made by putting other elements into a structure that a learned potential had relaxed, and scaling its cell"}, "values": {"sites": {"Sn1": {"isomer_shift_mm_per_s": 1.81, "quadrupole_splitting_mm_per_s": -1.29, "Vzz_1e21_V_per_m2": 15.4, "asymmetry": 0.29, "Vzz_axis": "at 63° to its shortest bond (to Fe)", "contact_hyperfine_field_T": null}, "Sn2": {"isomer_shift_mm_per_s": 1.88, "quadrupole_splitting_mm_per_s": -1.39, "Vzz_1e21_V_per_m2": 16.3, "asymmetry": 0.42, "Vzz_axis": "along c (towards a neighbouring Sn)", "contact_hyperfine_field_T": null}}, "mean_isomer_shift_mm_per_s": 1.84}, "ground_state": {"method": "r²SCAN", "program": "dft", "energy_above_hull_meV_per_atom": 146, "magnetic_order": "antiferromagnetic"}, "notes_on_the_results": {"notes": ["At Sn1 the calculation gives a contact hyperfine field of size 0.5 T.", "At Sn2 the calculation gives a contact hyperfine field of size 2.0 T.", "By Löwdin's projections, Sn1's valence shell holds 1.43 s and 3.22 p electrons, of which the p orbital along the axis of Vzz holds 0.95 electrons, and the two across it 1.14 each on average; Sn2's valence shell holds 1.38 s and 3.11 p electrons, of which the p orbital along the axis of Vzz holds 0.88 electrons, and the two across it 1.12 each on average. These counts move charge from anions to cations, so they compare only between sites with like neighbours, and to about 0.03 electron. In our tests such counts followed large changes of a gradient, but not always those of about 10%. In a few test crystals an s electron was worth about +3.6 mm/s of shift, and a p electron −0.4.", "The remaining notes are on the crystal's structure and ground state.", "Against the structure on which the magnetic orders were first compared, the lowest one's relaxation strains the crystal by up to 1.1% and shifts atoms by up to 0.09 Å."]}, "run_times": {"this_property": ["r²SCAN single point with electric field gradients, 2 runs (20 atoms, spin-polarised): 1.9 min (192 k-points) and 2.5 min (405 k-points) on 16 vCPUs (AMD EPYC).", "r²SCAN single point (20 atoms, 256 k-points, spin-polarised): 2.3 min on 16 vCPUs (AMD EPYC).", "Together these used 1.8 vCPU-hours."]}}